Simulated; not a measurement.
{"formula": "ZrCuGaGe", "space_group": "P4/nmm", "property": "orbital make-up of the electronic states", "method": {"name": "r²SCAN, with Löwdin's projections of the states", "program": "our DFT code", "known_error": "In our tests on 61 crystals, our DFT code and VASP agreed within 0.05 eV on a centre and 1 point on a share nine times in ten, but another choice of orbitals often changes a share by 10 to 60% of itself, and typically moves a centre by 0.1 eV, or by 0.3 for an early metal's d and 0.7 for a metal's p."}, "notes": ["Our DFT code projects the states on free atoms' orbitals, made orthogonal by Löwdin's method, and our own script averages over energy, so counts and shares are approximate.", "A shell's centre is the mean energy of the middle 80% of its filled states, over all its element's atoms, and its marks are the means around their 10% and 90% points. Its count includes its share of the bonds, so a formally empty shell has one too.", "Energies are from the Fermi level, and states are counted down to −12 eV, or −17 for Zr 4d, Ga 4s, Ga 4p, Ge 4s and Ge 4p. A shell may have gaps between its marks, so its centre is a mean and needn't be a level. Weight in a distant band can pull a mark far out, and the centre too.", "Densities of states are of both spins, and are converged to about 5%, except beside narrow peaks and in dips. Those at the Fermi level are averaged over about 0.1 eV, so beside a steep edge they take in its tail.", "The rest of the states lies in shells that aren't named, such as most elements' outer s, or in no orbital, as between the atoms. Most metals' empty p shells aren't projected on, so their neighbours' counts and shares take in part of that weight."], "values": {"filled_shells": {"Zr 4d": {"electrons_per_atom": 3.2, "centre_eV": -2.25, "lower_mark_eV": -6.6, "upper_mark_eV": -0.3}, "Cu 3d": {"electrons_per_atom": 9.7, "centre_eV": -3.48, "lower_mark_eV": -4.5, "upper_mark_eV": -2.2}, "Ga 4s": {"electrons_per_atom": 1.1, "centre_eV": -5.95, "lower_mark_eV": -9.0, "upper_mark_eV": -2.4}, "Ga 4p": {"electrons_per_atom": 2.0, "centre_eV": -2.94, "lower_mark_eV": -8.0, "upper_mark_eV": -0.4}, "Ge 4s": {"electrons_per_atom": 1.4, "centre_eV": -8.91, "lower_mark_eV": -10.4, "upper_mark_eV": -3.6}, "Ge 4p": {"electrons_per_atom": 3.1, "centre_eV": -3.19, "lower_mark_eV": -5.9, "upper_mark_eV": -1.1}}, "states_at_the_fermi_level_per_eV_per_atom": 0.49, "mean_states_per_eV_per_atom_in_ranges_from_the_fermi_level": {"−1.5 to 0 eV": 0.61, "−0.3 to 0 eV": 0.55, "0 to 0.3 eV": 0.43, "0 to 1.5 eV": 0.32}, "shares_at_the_fermi_level_percent": {"Zr 4d": 51, "Ga 4p": 20, "Ge 4p": 10, "Cu 3d": 7, "Ge 4s": 2, "Ga 4s": 2, "the rest": 9}, "states_at_the_fermi_level_per_eV_per_atom_of_its_element": {"Zr 4d": 1.0, "Cu 3d": 0.14, "Ga 4s": 0.032, "Ga 4p": 0.39, "Ge 4s": 0.034, "Ge 4p": 0.19}}, "structure": {"origin_choice": 2, "cell": {"a": 3.827, "c": 9.028}, "sites": [["Zr", "2c", 0.25, 0.25, 0.2469], ["Cu", "2a", 0.75, 0.25, 0], ["Ga", "2b", 0.75, 0.25, 0.5], ["Ge", "2c", 0.25, 0.25, 0.8161]], "relaxed_in": "r²SCAN", "starting_structure": "a calculated one from the Alexandria database"}, "ground_state": {"method": "r²SCAN", "program": "our DFT code", "energy_above_hull_meV_per_atom": 70, "magnetic_order": "none"}, "notes_on_the_results": {"notes": ["Within 1.5 eV of the Fermi level the density of states, per eV and atom and averaged over about 0.1 eV, is highest (1.13) at −1.25 eV. It stays above half of that from −1.78 to −1.02 eV, which reaches beyond those 1.5 eV. Within 1.5 eV of the Fermi level it is lowest (0.18) at +1.05 eV."]}, "run_times": {"this_property": ["Our DFT code, r²SCAN single point with density of states (8 atoms, 324 k-points, 2,312-point k-mesh for the density of states): 13 s on 16 vCPUs (AMD EPYC)."]}}